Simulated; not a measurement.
{"formula": "Zn2TeSe", "space_group": "P-4m2", "property": "self-trapping of a carrier as a small polaron", "of": {"carrier": "hole"}, "method": {"name": "r²SCAN+rVV10 supercell at one k-point, searched from several distortions in PBEsol, with the carrier's self-interaction avoided by taking its energy from an orbital of the distorted, neutral cell and its forces from a run with a twentieth of it", "program": "VASP 6.6.1, with our DFT code for the permittivities", "known_error": "In 34 cases in oxides and halides, of which only three were free holes, it agreed with measurement on whether a carrier traps itself."}, "notes": ["The values leave out spin–orbit coupling.", "The remaining notes are on the crystal's structure and ground state.", "The gap in r²SCAN+rVV10 is typically 20 to 30% too narrow, by our tests.", "With spin–orbit coupling a gap in r²SCAN+rVV10 is usually too narrow, so it needn't be nearer the real one than the gap without."], "caution": "The crystal's structure or ground state is in some doubt; see the notes after the results.", "structure": {"cell": {"a": 4.152, "c": 5.847}, "sites": [["Zn", "2g", 0, 0.5, 0.2686], ["Te", "1a", 0, 0, 0], ["Se", "1c", 0.5, 0.5, 0.5]], "relaxed_in": "r²SCAN+rVV10", "starting_structure": "an ordered model of a disordered alloy, made by putting other elements into a structure from the Materials Project or the Crystallography Open Database and relaxing it with the learned potential PET-OMat"}, "values": {"trapping_energy_eV": 0.0}, "ground_state": {"method": "r²SCAN+rVV10", "program": "our DFT code", "energy_above_hull_meV_per_atom": 25, "magnetic_order": "none"}, "repeats": [{"of": "the study of self-trapping", "report": ["Self-trapping wasn't repeated, since no localised state was found."]}], "notes_on_the_results": {"notes": ["The supercell has 48 atoms, and its images lie 11.0 Å apart. In that cell, at one mean-value k-point, away from Γ, VASP relaxed five starting distortions with PBEsol, in which none bound the hole, and then the likeliest of them with r²SCAN+rVV10. In r²SCAN+rVV10, at that k-point, the undistorted cell's highest filled orbital is 55% on Te, 24% on Se and 21% on Zn, counting only what lies within spheres about the atoms.", "No self-trapped hole was found. From the likeliest starting structure it spread too far to count as localised in both functionals, even when the forces that it exerts on the atoms were artificially increased. So the trapping energy is given as 0. A large polaron, wider than the cell, isn't ruled out.", "A starting distortion around a single atom was calculated for Te, Se and Zn. The valence-band top is mixed with Zn's 3d levels, which r²SCAN+rVV10 puts too high. That favours a free hole, so a hole that would trap itself may have been missed.", "The remaining notes are on the crystal's structure and ground state.", "Another structure of this formula, one from Alexandria in space group I-42d, lies 11 meV per atom below the crystal."]}, "run_times": {"this_property": ["Our DFT code, r²SCAN single point, 2 runs (4 atoms): 8 s (96 k-points) and 14 s (392 k-points) on 4 vCPUs (Intel Xeon).", "Our DFT code, r²SCAN single point with band energies, 2 runs (4 atoms, 96 k-points): 7 s (bands at 3 k-points) and 19 s (bands at 78 k-points) on 4 vCPUs (Intel Xeon).", "Our DFT code, r²SCAN DFPT Γ-point phonons, permittivity and Born charges with their ground state (4 atoms, 150 k-points, 968-point k-mesh for the density and further k-points of its own for the field's response): 1.9 min on 4 vCPUs (Intel Xeon)."]}}